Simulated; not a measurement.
{"formula": "KTlSe3", "space_group": "Cmc2_1", "property": "orbital make-up of the electronic states", "method": {"name": "r²SCAN+rVV10, with Löwdin's projections of the states", "program": "our DFT code", "known_error": "In our tests on 61 crystals, our DFT code and VASP agreed within 0.05 eV on a centre and 1 point on a share nine times in ten, but another choice of orbitals often changes a share by 10 to 60% of itself, and typically moves a centre by 0.1 eV, or by 0.3 for an early metal's d and 0.7 for a metal's p."}, "notes": ["Our DFT code projects the states on free atoms' orbitals, made orthogonal by Löwdin's method, and our own script averages over energy, so counts and shares are approximate.", "A shell's centre is the mean energy of the middle 80% of its filled states, over all its element's atoms, and its marks are the means around their 10% and 90% points. Its count includes its share of the bonds, so a formally empty shell has one too.", "Energies are from the valence-band top, and states are counted down to −17 eV. A shell may have gaps between its marks, so its centre is a mean and needn't be a level. Weight in a distant band can pull a mark far out, and the centre too.", "The shares of the highest filled and the lowest empty state are means over any states that are degenerate with them. Those within 0.3 eV can differ, since a flatter band nearby can outweigh that state.", "The rest of the states lies in shells that aren't named, such as most elements' outer s, or in no orbital, as between the atoms. Most metals' empty p shells aren't projected on, so their neighbours' counts and shares take in part of that weight.", "These states are calculated without spin–orbit coupling, which would split Se 4p and Tl 6p.", "The remaining notes are on the crystal's structure and ground state.", "Without spin–orbit coupling, a narrow gap in r²SCAN+rVV10 of a compound of Sb, Te, Hg or Tl can be too wide as well as too narrow.", "With spin–orbit coupling a gap in r²SCAN+rVV10 is usually too narrow, so it needn't be nearer the real one than the gap without."], "structure": {"cell": {"a": 7.554, "b": 10.294, "c": 7.491}, "sites": [["K", "4a", 0, 0.0964, 0], ["Tl", "4a", 0, 0.4228, 0.1972], ["Se", "4a", 0, 0.217, 0.5644], ["Se", "8b", 0.2438, 0.1598, 0.3741]], "relaxed_in": "r²SCAN+rVV10", "starting_structure": "a calculated one, made by putting other elements into a structure from the Materials Project or the Crystallography Open Database and relaxing it with the learned potential PET-OMat"}, "values": {"filled_shells": {"K 3p": {"electrons_per_atom": 6.0, "centre_eV": -13.56, "lower_mark_eV": -13.7, "upper_mark_eV": -13.4}, "Tl 6s": {"electrons_per_atom": 1.9, "centre_eV": -4.84, "lower_mark_eV": -6.1, "upper_mark_eV": -1.4}, "Tl 6p": {"electrons_per_atom": 1.0, "centre_eV": null, "lower_mark_eV": null, "upper_mark_eV": -0.8}, "Se 4p": {"electrons_per_atom": 4.4, "centre_eV": -2.57, "lower_mark_eV": -6.1, "upper_mark_eV": -0.6}}, "shares_within_0.3_eV_of_the_valence_band_top_percent": {"Se 4p": 86, "Tl 6s": 6, "Tl 6p": 3, "the rest": 4}, "shares_within_0.3_eV_of_the_conduction_band_bottom_percent": {"Se 4p": 67, "Tl 6p": 14, "Tl 6s": 3, "the rest": 16}, "shares_of_the_highest_filled_state_percent": {"Se 4p": 88, "Tl 6s": 6, "Tl 6p": 2, "the rest": 5}, "shares_of_the_lowest_empty_state_percent": {"Se 4p": 63, "Tl 6p": 18, "Tl 6s": 2, "the rest": 17}}, "ground_state": {"method": "r²SCAN+rVV10", "program": "our DFT code", "energy_above_hull_meV_per_atom": 22, "magnetic_order": "none"}, "notes_on_the_results": {"notes": ["Part of Tl 6p lies far down, among the s bands, which pull its lower mark down to −13.6 eV, and can pull its centre too, which comes out at −4.05 eV, so neither is given as a value.", "The highest energy at which K 3p holds most of the states is −13.44 eV, and the next band begins 0.60 eV above that."]}, "run_times": {"this_property": ["Our DFT code, r²SCAN+rVV10 single point with density of states (10 atoms, 100 k-points, 648-point k-mesh for the density of states): 54 s on 16 vCPUs (Intel Xeon)."]}}